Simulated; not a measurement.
{"material": "AgMg(110) on RuB₂(110) (ruthenium diboride structure)", "family": "metal films on borides", "design": {"metal": "AgMg(110)", "substrate": "RuB2(110)"}, "interface": "AgMg(110) on RuB₂(110) (ruthenium diboride structure)", "metal_structure": "caesium chloride", "model": "A clean film on a clean face, at 0 K. It is strained to a common cell with at least six of its atoms to a layer, and never to a smaller one or a multiple of that, even where the two lattices match, so it usually meets the face at many different sites. The work of adhesion is the work to part them, or twice the metal's surface energy if that is less. The contact angle follows from it by the Young–Dupré equation.", "method": "r²SCAN+rVV10 with PAW at 450 eV, in the DFT code. The learned potential PET-MAD searched for the face's reconstruction and the film's placing, and DFT relaxed the lowest that it found, with the ceramic's lower half held and the film's outer layers rigid. There is no dipole correction. Each material's crystal and surface energy, and an insulator's band edges, were calculated once beforehand, and aren't among this design's timed runs.", "check_against_measurements": {"summary": "The work of adhesion was compared with published wetting, mostly read at second hand (Samsonov 1973, Passerone 2006 and 2007, and others). Nearly all is of liquid drops, whose works were divided by 0.78, the median ratio of the liquids' measured tensions to the calculated surface energies. On 18 pairs, changes were 1.21 J/m² off, against 1.36 for predicting none. All 18 were calculated to wet fully, though 13 were measured at over 90°, perhaps on oxidised faces. Each value is then twice the metal's surface energy, whatever the substrate. With one disputed pair, Cu on TiB₂, the method is no better than predicting no change. The height is unchecked. Those pairs are all on TiB₂, ZrB₂ and HfB₂, so the other borides are unchecked, as are films of Sb, Bi and compounds.", "properties": {"work of adhesion": {"bar": "missed, with an error in a change of 1.21 J/m² where at most 0.45 was allowed, and 55% of signs right where 80% were needed", "least_change_taken_as_resolved": "1.3 J/m²"}}}, "warnings": ["The film is perfectly ordered, and none of its elements is let gather at a face. Its contact angle is only formal."], "work_of_adhesion_J_per_m2": 2.18, "work_to_part_J_per_m2": 2.75, "work_to_part_before_sides_relax_J_per_m2": 2.91, "work_to_part_by_PET_MAD_J_per_m2": 2.44, "given_back_as_sides_relax_J_per_m2": {"film": 0.07, "ceramic": 0.1}, "contact_angle_degrees": 0, "metal_surface_energy_J_per_m2": 1.09, "ceramic_surface_energy_mean_of_both_faces_J_per_m2": 2.53, "first_layer_above_highest_ceramic_atom_angstrom": 1.92, "first_layer_to_nearest_ceramic_atom": {"Ag–B": {"least_angstrom": 2.32, "mean_angstrom": 2.37, "film_atoms": 3, "film_atoms_near_the_least": 3, "near_means_within_angstrom": 0.35}, "Ag–Ru": {"least_angstrom": 2.87, "mean_angstrom": 2.9, "film_atoms": 3, "film_atoms_near_the_least": 3, "near_means_within_angstrom": 0.35}, "Mg–B": {"least_angstrom": 2.4, "mean_angstrom": 2.58, "film_atoms": 3, "film_atoms_near_the_least": 3, "near_means_within_angstrom": 0.35}, "Mg–Ru": {"least_angstrom": 2.66, "mean_angstrom": 2.77, "film_atoms": 3, "film_atoms_near_the_least": 3, "near_means_within_angstrom": 0.35}}, "in_the_top_angstrom_of_a_cell_of_the_bare_face": "4 B and 2 Ru", "area_angstrom2": 44.0, "film_principal_strains": [0.0021, -0.0435], "angle_as_laid_between_film_shortest_in_plane_bond_and_face_shortest_repeat_degrees": 18.6, "k_mesh": [5, 3, 1], "crystals": ["RuB₂ is indexed in Pmmn, with a = 2.862 Å, b = 4.634 Å, c = 4.035 Å, as DFT relaxed it. It started from the Crystallography Open Database's entry 1510818, which PET-MAD relaxed first.", "AgMg is indexed in Pm-3m, with a = 3.288 Å, as DFT relaxed it. It started from the Crystallography Open Database's entry 1509456, which PET-MAD relaxed first."], "structure_relaxed_by_PET_MAD": {"cell_angstrom": [[-5.447, 0.0, 0.0], [0.0, -8.07, 0.0], [0.0, 0.0, 28.139]], "elements": ["B", "B", "B", "B", "Ru", "Ru", "Ru", "Ru", "B", "B", "B", "B", "B", "B", "B", "B", "Ru", "Ru", "Ru", "Ru", "B", "B", "B", "B", "B", "B", "B", "B", "Ru", "Ru", "Ru", "Ru", "B", "B", "B", "B", "B", "B", "B", "B", "Ru", "Ru", "Ru", "Ru", "B", "B", "B", "B", "Mg", "Mg", "Mg", "Ag", "Ag", "Ag", "Mg", "Mg", "Mg", "Ag", "Ag", "Ag", "Mg", "Mg", "Mg", "Ag", "Ag", "Ag", "Mg", "Mg", "Mg", "Ag", "Ag", "Ag"], "positions_angstrom": [[-1.672, -2.593, 5.5], [-1.672, -6.628, 5.5], [-4.396, -1.441, 5.5], [-4.396, -5.475, 5.5], [-2.494, -0.614, 5.904], [-2.494, -4.648, 5.904], [-5.218, -3.42, 5.906], [-5.218, -7.455, 5.906], [-0.543, -1.441, 6.182], [-0.543, -5.476, 6.182], [-3.267, -2.593, 6.18], [-3.267, -6.627, 6.18], [-0.165, -2.57, 7.791], [-0.165, -6.604, 7.791], [-2.888, -1.465, 7.791], [-2.888, -5.5, 7.791], [-0.932, -0.609, 8.297], [-0.932, -4.644, 8.297], [-3.655, -3.425, 8.296], [-3.655, -7.46, 8.296], [-4.43, -1.463, 8.753], [-4.43, -5.498, 8.753], [-1.707, -2.572, 8.753], [-1.707, -6.607, 8.753], [-4.098, -2.573, 10.229], [-4.1, -6.606, 10.232], [-1.371, -1.462, 10.229], [-1.373, -5.499, 10.231], [-4.87, -0.613, 10.695], [-4.87, -4.648, 10.694], [-2.15, -3.42, 10.702], [-2.15, -7.455, 10.694], [-2.922, -1.472, 11.179], [-2.925, -5.496, 11.191], [-0.197, -2.564, 11.19], [-0.196, -6.603, 11.2], [-2.561, -2.572, 12.742], [-2.598, -6.616, 12.719], [-5.263, -1.454, 12.727], [-5.283, -5.501, 12.732], [-3.309, -0.59, 13.098], [-3.364, -4.632, 13.159], [-0.619, -3.43, 13.133], [-0.635, -7.439, 13.171], [-1.394, -1.422, 13.532], [-1.469, -5.453, 13.439], [-4.149, -2.564, 13.603], [-4.146, -6.628, 13.619], [-5.788, -5.848, 15.548], [-7.645, -11.194, 15.394], [-4.466, -8.546, 15.496], [-7.175, -8.427, 15.626], [-8.565, -5.831, 15.745], [-4.882, -11.312, 15.726], [-7.706, -7.16, 18.044], [-4.049, -4.482, 18.047], [-5.968, -9.847, 17.953], [-4.982, -7.176, 17.924], [-6.773, -4.462, 17.807], [-8.689, -9.846, 17.76], [-5.904, -5.82, 20.314], [-7.719, -11.2, 20.314], [-4.088, -8.51, 20.314], [-6.812, -8.51, 20.314], [-8.627, -5.82, 20.314], [-4.996, -11.2, 20.314], [-7.719, -7.165, 22.639], [-4.088, -4.475, 22.639], [-5.904, -9.855, 22.639], [-4.996, -7.165, 22.639], [-6.811, -4.475, 22.639], [-8.627, -9.855, 22.639]]}, "structure_relaxed_by_DFT": {"cell_angstrom": [[-5.447, 0.0, 0.0], [0.0, -8.07, 0.0], [0.0, 0.0, 28.139]], "elements": ["B", "B", "B", "B", "Ru", "Ru", "Ru", "Ru", "B", "B", "B", "B", "B", "B", "B", "B", "Ru", "Ru", "Ru", "Ru", "B", "B", "B", "B", "B", "B", "B", "B", "Ru", "Ru", "Ru", "Ru", "B", "B", "B", "B", "B", "B", "B", "B", "Ru", "Ru", "Ru", "Ru", "B", "B", "B", "B", "Mg", "Mg", "Mg", "Ag", "Ag", "Ag", "Mg", "Mg", "Mg", "Ag", "Ag", "Ag", "Mg", "Mg", "Mg", "Ag", "Ag", "Ag", "Mg", "Mg", "Mg", "Ag", "Ag", "Ag"], "positions_angstrom": [[-1.672, -2.593, 5.5], [-1.672, -6.628, 5.5], [-4.396, -1.441, 5.5], [-4.396, -5.475, 5.5], [-2.494, -0.614, 5.904], [-2.494, -4.648, 5.904], [-5.218, -3.42, 5.906], [-5.218, -7.455, 5.906], [-0.543, -1.441, 6.182], [-0.543, -5.476, 6.182], [-3.267, -2.593, 6.18], [-3.267, -6.627, 6.18], [-0.165, -2.57, 7.791], [-0.165, -6.604, 7.791], [-2.888, -1.465, 7.791], [-2.888, -5.5, 7.791], [-0.932, -0.609, 8.297], [-0.932, -4.644, 8.297], [-3.655, -3.425, 8.296], [-3.655, -7.46, 8.296], [-4.43, -1.463, 8.753], [-4.43, -5.498, 8.753], [-1.707, -2.572, 8.753], [-1.707, -6.607, 8.753], [-4.095, -2.564, 10.229], [-4.095, -6.597, 10.234], [-1.367, -1.468, 10.227], [-1.369, -5.505, 10.233], [-4.873, -0.603, 10.699], [-4.873, -4.64, 10.704], [-2.15, -3.428, 10.698], [-2.147, -7.459, 10.704], [-2.914, -1.474, 11.18], [-2.92, -5.496, 11.194], [-0.192, -2.558, 11.19], [-0.189, -6.595, 11.203], [-2.55, -2.567, 12.739], [-2.584, -6.605, 12.732], [-5.257, -1.447, 12.745], [-5.269, -5.495, 12.763], [-3.286, -0.592, 13.067], [-3.331, -4.624, 13.118], [-0.595, -3.421, 13.095], [-0.61, -7.434, 13.136], [-1.376, -1.444, 13.577], [-1.44, -5.457, 13.495], [-4.12, -2.552, 13.61], [-4.116, -6.616, 13.654], [-5.793, -5.92, 15.582], [-7.609, -11.261, 15.376], [-4.499, -8.606, 15.433], [-7.201, -8.459, 15.61], [-8.56, -5.866, 15.733], [-4.86, -11.373, 15.709], [-7.676, -7.197, 18.011], [-4.031, -4.512, 18.026], [-5.971, -9.886, 17.904], [-4.937, -7.226, 17.934], [-6.754, -4.517, 17.806], [-8.696, -9.884, 17.747], [-5.888, -5.856, 20.285], [-7.704, -11.236, 20.285], [-4.073, -8.546, 20.285], [-6.796, -8.546, 20.285], [-8.612, -5.856, 20.285], [-4.981, -11.236, 20.285], [-7.704, -7.201, 22.609], [-4.073, -4.511, 22.609], [-5.889, -9.891, 22.609], [-4.981, -7.201, 22.609], [-6.796, -4.511, 22.609], [-8.612, -9.891, 22.609]]}, "work_of_adhesion_is_capped": "The calculated work to part is larger than the metal's own work of cohesion, so the work of adhesion is the latter. The work to part is the interface's, and a margin of under about 0.1 J/m² doesn't settle which would break first.", "run_times": ["search of a film's placings with PET-MAD (72 atoms): 85 s on 16 vCPUs (AMD EPYC).", "r²SCAN+rVV10 relaxation of a slab, 5 runs (24 to 72 atoms): 39 to 167 s each on 16 vCPUs (AMD EPYC, Intel Xeon)."]}